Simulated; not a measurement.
{"formula": "MnTiWO6", "space_group": "P-31c", "property": "orbital make-up of the electronic states", "method": {"name": "r²SCAN+U (U = 1.7 eV on Mn, 1.4 eV on Ti and 3 eV on W), with Löwdin's projections of the states", "program": "our DFT code", "known_error": "In our tests on eleven compounds of Cr to Ni, VASP's U, which acts on other orbitals than our DFT code's, gave the d states 1 to 9 points more of the valence edge, in one made the lowest empty state another band's, and moved the d states' centre up by up to 0.4 eV and the anion's p down by up to 0.6 in the five where those were compared, while another choice of orbitals often changes a share by 10 to 60% of itself."}, "notes": ["Our DFT code projects the states on free atoms' orbitals, made orthogonal by Löwdin's method, and our own script averages over energy, so counts and shares are approximate.", "A shell's centre is the mean energy of the middle 80% of its filled states, over all its element's atoms, and its marks are the means around their 10% and 90% points. Its count includes its share of the bonds, so a formally empty shell has one too.", "What a shell has below the lowest energy that is counted, as in the 2s bands of N, O and F, is left out, so its count can be short.", "Energies are from the valence-band top, and states are counted down to −12 eV. A shell may have gaps between its marks, so its centre is a mean and needn't be a level. Weight in a distant band can pull a mark far out, and the centre too.", "The U lowers the filled states of the shell that it acts on and raises the empty ones, so these figures depend on its size.", "The shares of the highest filled and the lowest empty state are means over any states that are degenerate with them. Those within 0.3 eV can differ, since a flatter band nearby can outweigh that state.", "The rest of the states lies in shells that aren't named, such as most elements' outer s, or in no orbital, as between the atoms. Most metals' empty p shells aren't projected on, so their neighbours' counts and shares take in part of that weight.", "These states are calculated without spin–orbit coupling, which would split W 5d.", "The remaining notes are on the crystal's structure and ground state.", "In our tests on oxides of divalent Mn or Ni, the gap in r²SCAN with a U was mostly too narrow, by up to 1.8 eV.", "r²SCAN+U can choose the wrong magnetic order, or give one to a crystal that really has none."], "structure": {"cell": {"a": 5.079, "c": 9.189}, "sites": [["Mn", "2b", 0, 0, 0], ["Ti", "2c", "1/3", "2/3", 0.25], ["W", "2d", "2/3", "1/3", 0.25], ["O", "12i", 0.006, 0.3613, 0.6363]], "relaxed_in": "r²SCAN+U (U = 1.7 eV on Mn, 1.4 eV on Ti and 3 eV on W)", "starting_structure": "a calculated one from the Alexandria database"}, "values": {"filled_shells": {"Mn 3d": {"electrons_per_atom": 5.1, "centre_eV": -2.08, "lower_mark_eV": -4.6, "upper_mark_eV": -0.2}, "Ti 3d": {"electrons_per_atom": 1.9, "centre_eV": -4.09, "lower_mark_eV": -5.9, "upper_mark_eV": -1.8}, "W 5d": {"electrons_per_atom": 2.9, "centre_eV": -5.22, "lower_mark_eV": -6.1, "upper_mark_eV": -2.7}, "O 2p": {"electrons_per_atom": 4.9, "centre_eV": -3.42, "lower_mark_eV": -5.8, "upper_mark_eV": -1.4}}, "shares_within_0.3_eV_of_the_valence_band_top_percent": {"Mn 3d": 50, "O 2p": 40, "Ti 3d": 3, "W 5d": 3, "the rest": 4}, "shares_within_0.3_eV_of_the_conduction_band_bottom_percent": {"Ti 3d": 40, "W 5d": 35, "O 2p": 19, "Mn 3d": 2, "the rest": 4}, "shares_of_the_highest_filled_state_percent": {"Mn 3d": 49, "O 2p": 43, "Ti 3d": 3, "W 5d": 2, "the rest": 3}, "shares_of_the_lowest_empty_state_percent": {"Ti 3d": 39, "W 5d": 32, "O 2p": 19, "Mn 3d": 2, "the rest": 9}}, "ground_state": {"method": "r²SCAN+U", "program": "our DFT code", "energy_above_hull_meV_per_atom": 61, "magnetic_order": "antiferromagnetic"}, "run_times": {"this_property": ["Our DFT code, r²SCAN+U single point with density of states (18 atoms, 108 k-points, 1,014-point k-mesh for the density of states, spin-polarised): 48 s on 16 vCPUs (AMD EPYC)."]}}